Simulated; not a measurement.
{"formula": "BaSrNi", "space_group": "P2_1/m", "property": "relaxed structure and formation energy", "method": {"name": "r²SCAN+rVV10", "program": "dft", "known_error": "On crystals of molecules or chains in our tests, it missed measured formation enthalpies by 0.07 eV per atom and volumes by 3% on average. Its competing phases and elements may have used any of our builds. Put on one zero, their energies agreed within 0.13 meV per atom in nine of ten, but about one magnetic run in fifty ended in another state."}, "notes": ["The hull is built from a list of measured and predicted phases of these elements, in the same method. Most of those were relaxed by a learned potential and then loosely by DFT, which in a few left the potential's cell as it was.", "In our tests the cohesive energies of 22 transition metals missed by 0.4 eV per atom on average, and a compound carries its elements' errors in proportion.", "The states at the Fermi level are averaged over about 0.1 eV."], "caution": "Some of these results are doubtful; see the notes after them.", "values": {"formation_energy_eV_per_atom": 0.051, "energy_above_hull_meV_per_atom": 73, "cohesive_energy_eV_per_atom": 2.98, "band_gap_eV": 0.0, "states_at_fermi_level_per_eV_per_atom": 0.67, "unenhanced_sommerfeld_coefficient_mJ_per_K2_per_mol_of_atoms": 1.57, "density_g_per_cm3": 3.78, "volume_Å3_per_atom": 41.54, "magnetic_order": "antiferromagnetic", "kind_of_order_is_decided_in_this_method": true, "net_moment_μB_per_formula_unit": 0.0, "dimensions_of_bonding": 1, "is_polar": false, "nearest_neighbours_Å": {"Ni–Ni": 2.25, "Sr–Ni": 2.98, "Ba–Ni": 3.0}, "neighbours": {"Ba": "3 Ni (1 at 3.00 and 2 at 3.31 Å)", "Sr": "3 Ni (1 at 2.98 and 2 at 3.15 Å)", "Ni": "2 Ni at 2.25 Å (138° apart), 3 Sr (1 at 2.98 and 2 at 3.15 Å) and 3 Ba (1 at 3.00 and 2 at 3.31 Å)"}, "shortest_distances_of_other_pairs_Å": {"Ba–Sr": 3.96}, "lowest_mixture_of_other_formulas": [{"formula": "Sr2Ni3", "space_group": "P-3m1", "share_of_atoms": 0.556, "formation_energy_eV_per_atom": -0.024, "structure_is_from": "OQMD"}, {"formula": "Ba13Sr2", "space_group": "P-1", "share_of_atoms": 0.381, "formation_energy_eV_per_atom": -0.021, "structure_is_from": "Alexandria"}, {"formula": "BaSr17", "space_group": "C2/m", "share_of_atoms": 0.064, "formation_energy_eV_per_atom": -0.011, "structure_is_by_analogy": true}], "energy_above_that_mixture_meV_per_atom": 73}, "structure": {"cell": {"a": 7.562, "b": 4.212, "c": 7.925, "beta": 99.12}, "sites": [["Ba", "2e", 0.1749, 0.25, 0.2856], ["Sr", "2e", 0.3548, 0.25, 0.7826], ["Ni", "2e", 0.5474, 0.25, 0.483]], "relaxed_in": "r²SCAN+rVV10", "before_relaxation": {"source": "a calculated one from the Alexandria database", "space_group": "P2_1/m", "cell": {"a": 7.485, "b": 4.259, "c": 7.949, "beta": 98.43}, "sites": [["Ba", "2e", 0.1684, 0.25, 0.2873], ["Sr", "2e", 0.3606, 0.25, 0.7847], ["Ni", "2e", 0.5573, 0.25, 0.4842]]}}, "notes_on_the_results": {"notes": ["DFT reaches this structure both by itself and after a learned potential has taken the relaxation's first steps. No distortion of lower symmetry was looked for, except any that an order of spins or orbitals brings, so the crystal may be unstable against one.", "The strongest bonds, judged by their lengths, form chains, and the shortest contact between those is Sr–Sr at 4.33 Å.", "The formation energy is relative to bcc Ba, fcc Sr (ferromagnetic in r²SCAN+rVV10, unlike the real metal; the moments lower that metal by about 8 meV per Sr atom) and ferromagnetic fcc Ni.", "Another structure of this formula, one from Alexandria in space group C2/m, lies 28 meV per atom below the crystal. That structure has a formation energy of 0.023 eV per atom and 40.3 Å³ per atom, and is listed with 6 atoms in its primitive cell. On its own mesh of k-points, that structure's gap is zero in r²SCAN+rVV10.", "DFT often gives a metal weak moments that the real one lacks, so this one's may not be real.", "The Sr–Sr contact of 4.33 Å isn't counted as a bond, but is at most 5% longer than the bonds in Sr metal, so the crystal's bonding may well be three-dimensional after all."]}, "run_times": {"relaxation_and_ground_state": ["The learned potential PET-OMat, first guess at the structure, which DFT may not use (6 atoms): 9 s on 4 vCPUs (AMD EPYC).", "r²SCAN+rVV10 single point, 3 runs (6 atoms): from 17 s (140 k-points, light settings) to 56 s (48 k-points, spin-polarised) on 4 vCPUs (Intel Xeon), summing to 1.7 min.", "r²SCAN+rVV10 single point, 20 runs (spin-polarised, light settings): from 9 s (6 atoms, 144 k-points) to 90 s (12 atoms, 72 k-points) on 16 vCPUs (Intel Xeon), summing to 9.8 min.", "r²SCAN+rVV10 relaxation, 9 runs (spin-polarised): from 21 s (6 atoms, 60 k-points, 5 steps) to 2.4 min (12 atoms, 80 k-points, 7 steps) on 16 vCPUs (Intel Xeon), summing to 14 min.", "r²SCAN+rVV10 single point (6 atoms, 144 k-points, spin-polarised, light settings): 2.1 min on 16 vCPUs (Intel Xeon).", "r²SCAN+rVV10 single point with band energies (12 atoms, 192 k-points, bands at 162 k-points, spin-polarised): 2.1 min on 16 vCPUs (Intel Xeon).", "Together these used 7.5 vCPU-hours."]}}